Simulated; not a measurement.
{"formula": "CuZn2SeO6", "space_group": "C2/c", "property": "altermagnetism and spin splitting", "method": {"name": "r²SCAN+U (U = 3 eV on Cu)", "program": "dft", "known_error": "Its classing of a given order agreed with a second analysis for all 137 antiferromagnets in our tests, so it is as sure as the calculated order and structure."}, "notes": ["The remaining notes are on the crystal's structure and ground state.", "In our tests on ten oxides and oxychlorides of divalent Cu, the gap in r²SCAN with a U missed measured ones by 0.4 eV on average, and was from 1.0 too narrow to 0.4 too wide.", "r²SCAN+U can choose the wrong magnetic order, or give one to a crystal that really has none."], "structure": {"cell": {"a": 9.333, "b": 8.597, "c": 5.308, "beta": 93.76}, "sites": [["Cu", "4e", 0, 0.0823, 0.25], ["Zn", "8f", 0.1782, 0.3983, 0.2871], ["Se", "4e", 0, 0.7434, 0.25], ["O", "8f", 0.0941, 0.2448, 0.0583], ["O", "8f", 0.1142, 0.0982, 0.6444], ["O", "8f", 0.1233, 0.3969, 0.6426]], "relaxed_in": "r²SCAN+U (U = 3 eV on Cu)", "starting_structure": "a calculated one from the Alexandria database"}, "values": {"is_altermagnet": false, "largest_spin_moment_within_a_sphere_μB": 0.71}, "ground_state": {"method": "r²SCAN+U", "program": "dft", "energy_above_hull_meV_per_atom": 63, "magnetic_order": "antiferromagnetic"}, "notes_on_the_results": {"notes": ["In the calculated order, spins are opposed in all of the Cu–Cu pairs at 3.01 Å. The real crystal's pattern can be another.", "It isn't an altermagnet, since a translation takes one spin's atoms to the other's, which makes the two spins' bands the same at every k-point. None of the orders that were searched is one."]}}